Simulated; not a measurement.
{"formula": "NaCN", "space_group": "Pmmn", "property": "Bader charges", "method": {"name": "r²SCAN, with Bader's analysis of the density", "program": "our DFT code", "known_error": "In our tests on over 100 crystals, our DFT code's and VASP's mean charges of an element differed by 0.01 e in the median, and by about 0.3 e at most, in perchlorates, where our DFT code's match a calculation with all the electrons."}, "notes": ["A Bader charge is not an oxidation state: in a salt it's usually smaller, and in an alloy it also counts how the atoms share the space.", "Our own script averages the atoms' charges, and gives any maximum of the density on a bond between two like atoms of a non-metal or metalloid to those atoms.", "The remaining notes are on the crystal's structure and ground state.", "The gap in r²SCAN is typically 20 to 30% too narrow, by our tests."], "caution": "The crystal's structure or ground state is in some doubt; see the notes after the results.", "structure": {"origin_choice": 2, "cell": {"a": 3.604, "b": 5.392, "c": 4.853}, "sites": [["Na", "2a", 0.25, 0.25, 0.2147], ["C", "2b", 0.25, 0.75, 0.3768], ["N", "2b", 0.25, 0.75, 0.1361]], "relaxed_in": "r²SCAN", "starting_structure": "a calculated one from the Materials Project"}, "values": {"mean_charges_e": {"Na": 0.89, "C": 0.71, "N": -1.6}, "mean_basin_volumes_Å3": {"Na": 9.1, "C": 16.4, "N": 21.7}}, "ground_state": {"method": "r²SCAN", "program": "our DFT code", "energy_above_hull_meV_per_atom": 191, "magnetic_order": "none"}, "notes_on_the_results": {"notes": ["The remaining notes are on the crystal's structure and ground state.", "Learned potentials relaxed some other structures of this formula and put them higher, and DFT didn't calculate them, so one may still be lower."]}, "run_times": {"this_property": ["Our DFT code, r²SCAN single point with Bader charges (6 atoms, 400 k-points): 6 s on 4 vCPUs (AMD EPYC)."]}}